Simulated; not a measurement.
{"material": "ZrO2 with C on 3.12% of the cation sites, stress-free", "series": ["ZrO2 with 1 X on cation sites, in a cell of 32 formula units, stress-free: the element X changes", "Fluorite oxides with 1 C on cation sites, in a cell of 32 formula units, stress-free: the host changes", "ZrO2 with n C on cation sites, in a cell of 32 formula units, stress-free: the number n changes"], "method": "Plane-wave PAW DFT in our DFT code, with static nuclei, in a neutral periodic cell of 32 formula units, Zr31CO64. Structures were searched with the learned potential PET-MAD, which also proposed the steps, and relaxed on r²SCAN+rVV10's forces at the k-point (¼, ¼, ¼). Values in r²SCAN, PBEsol and LDA are each relaxed again in that functional, on its own lattice, and HSE06's are single points on the r²SCAN+rVV10 structures. Energies, gaps and charges are taken on four k-points that include Γ, after a search for lower electronic states, which also tries spin in the main method, and in the others if the gap is narrow. A gap is between the last filled and the first empty level there, a defect's included. The smooth cutoff is centred at 570 eV, or 510 eV in HSE06. The cell's edges are free and its angles held. The polar phase's long axis is a, its polar and spacer layers alternate along b, and its polar axis is c. Space groups are those of the pure oxides. The starting state was tested for a plateau by relaxing its atoms further, towards 0.001 eV/Å, and then its cell if they moved, and any fall of over 0.5 meV per formula unit was kept. The reversed states and any minimum on a route weren't tested so. The cations are in one fixed quasi-random arrangement. Coordinations are Hoppe's effective ones, with their weighted bond lengths. The dopants' and vacancies' sites aren't searched again in the reversed state, so it can differ in energy. Uniform reversal is a climbing elastic band on which the rows of anions along c are held in step, as is the ions' net shift along a and b. The atoms are otherwise free. A barrier is its top over the starting state. That top wasn't tested for a second unstable direction, so a lower way may lie beside it. The polarisation is half the charge that a reversal moves along c, by Berry phases. Those phases, and the images' and the reversed state's energies, are at (¼, ¼, ¼). The steepest slope is the field along c at which the band's own path would run downhill throughout. Nothing is relaxed in a field, so it only estimates the intrinsic coercive field. Real films switch by nuclei and moving walls, at lower fields. The free path holds no atoms, and its barrier depends on the cell's size. It was searched with PET-MAD, on which its way between the saddles rests. The other methods have only the saddle that is highest in the main one.", "known_errors": ["The checks against measurements give mean differences, for r²SCAN+rVV10 unless another method is named. Our marks were set beforehand. A value's is in brackets, and changes between compositions or stresses have to be within 50% of their size, with 80% going the right way.", "The polarisation by the tetragonal route, against spontaneous ones inferred from Y-doped HfO2 films: 12% off on 3 values (mark 20%). This met our marks.", "That polarisation, against √3 times the remanent one of (111) HfO2 films with Ce, Y or Zr: 2.1 times as large on 5 values (mark 20%); the changes are 46% off; 2 of 2 go the right way. This missed our marks. A remanent value counts only the part of a film that is polar and switches.", "The steepest slope of a uniform reversal's energy against its polarisation, on the route where it's least, against the coercive fields along c of (111) HfO2 films with Ce, Y or Zr: 7.7 times as large on 5 values (mark 50%). This missed our marks. Films switch by nuclei and moving walls.", "Barriers have no measured values. Other dopants weren't checked, nor the effects of vacancies or strain.", "VASP's r²SCAN+rVV10 differs by 4% on 22 barriers (of 74 meV per formula unit on average).", "In undoped crystals, on 24 barriers (of 106 meV per formula unit on average), the differences from the RPA are 5% for r²SCAN+rVV10, 7% for r²SCAN, 5% for PBEsol, 9% for LDA and 12% for HSE06.", "The free path is searched twice, the second time harder, and the lower sound one is kept. ", "Our DFT code warns that the Berry phases' mesh is coarse, but 2×2×4 k-points changed 15 polarisations by 0.3% at most.", "Another quasi-random arrangement of the dopants changed 48 uniform barriers by 11% on average, and 37 meV per formula unit at most."], "starting_state": {"r²SCAN+rVV10": {"a_b_c_A": [5.269, 5.066, 5.085], "volume_per_cation_site_A3": 33.94, "by_element": {"C": {"coordination": 3.0, "bond_A": 1.288, "bader_charge_e": 2.36}, "Zr": {"coordination": 6.7, "bond_A": 2.143, "bader_charge_e": 2.69}, "O": {"coordination": 3.2, "bond_A": 2.1, "bader_charge_e": -1.34}}, "mean_anion_shifts_from_fluorite_A": {"tetragonal_along_a": 0.352, "polar_along_c": 0.273, "antipolar_along_c": 0.275}}, "gap_eV": {"r²SCAN+rVV10": 4.11, "HSE06": 5.23}}, "uniform_reversal": {"by the tetragonal structure": {"motion": "The threefold oxygens go back through their fluorite sites, and the same layers end polar.", "barrier_meV_per_formula_unit": {"r²SCAN+rVV10": 80.2, "r²SCAN": 78.6, "PBEsol": 80.3, "LDA": 84.3, "HSE06": 84.1}, "polarisation_uC_per_cm2": {"r²SCAN+rVV10": 51.1, "r²SCAN": 49.4, "PBEsol": 51.8, "LDA": 53.4}, "reversed_state's_energy_meV_per_formula_unit": {"r²SCAN+rVV10": 0.0, "r²SCAN": 0.0, "PBEsol": 0.0, "LDA": 0.0}, "no_field": "In r²SCAN+rVV10, r²SCAN, PBEsol and LDA the band takes another way, or is too irregular for one.", "r²SCAN+rVV10": {"tetragonal_minimum": "yes", "anions'_mean_travel_against_the_cations_A": 0.547, "effective_charge_of_an_anion_over_that_travel_e": -1.98, "images": {"charge_switched_uC_per_cm2": [0.0, 3.0, 6.8, 14.5, 25.4, 39.0, 54.0, 56.1, 58.0, 62.9, 72.3, 79.4, 85.6, 91.2, 96.7, 102.2], "energy_meV_per_formula_unit": [0.0, 26.9, 80.1, 36.0, 43.6, 35.0, 22.3, 42.1, 67.9, 54.0, 50.3, 42.5, 29.7, 16.2, 4.7, 0.0], "largest_force_left_eV_per_A": 0.07}}, "top": {"r²SCAN+rVV10": {"a_b_c_A": [5.286, 5.067, 5.095], "volume_per_cation_site_A3": 34.12, "by_element": {"C": {"coordination": 2.0, "bond_A": 1.174, "bader_charge_e": 2.39}, "Zr": {"coordination": 6.6, "bond_A": 2.14, "bader_charge_e": 2.69}, "O": {"coordination": 3.3, "bond_A": 2.11, "bader_charge_e": -1.34}}, "mean_anion_shifts_from_fluorite_A": {"tetragonal_along_a": 0.359, "polar_along_c": 0.24, "antipolar_along_c": 0.256}}, "gap_eV": {"r²SCAN+rVV10": 3.74, "HSE06": 4.92}}}, "with the layers changing roles": {"motion": "The spacer layers turn polar as the polar ones turn into spacers. Halfway is the Pbcn structure, or the tetragonal one where the antipolar shift vanishes.", "barrier_meV_per_formula_unit": {"r²SCAN+rVV10": 72.3, "r²SCAN": 66.2, "PBEsol": 69.3, "HSE06": 65.0}, "polarisation_uC_per_cm2": {"r²SCAN+rVV10": 46.8, "r²SCAN": 44.5, "PBEsol": 47.4, "LDA": 49.7}, "steepest_slope_as_a_field_there_and_back_MV_per_cm": {"r²SCAN+rVV10": [10.1, 4.9], "r²SCAN": [10.1, 4.8], "PBEsol": [10.0, 5.0], "LDA": [10.5, 4.5]}, "reversed_state's_energy_meV_per_formula_unit": {"r²SCAN+rVV10": 58.5, "r²SCAN": 52.9, "PBEsol": 56.0, "LDA": 64.9}, "antipolar_shift_near_halfway_A": {"r²SCAN+rVV10": 0.06, "r²SCAN": 0.05, "PBEsol": 0.05, "LDA": 0.05}, "r²SCAN+rVV10": {"anions'_mean_travel_against_the_cations_A": 0.509, "effective_charge_of_an_anion_over_that_travel_e": -1.95, "images": {"charge_switched_uC_per_cm2": [0.0, 1.1, 4.4, 8.8, 15.2, 23.0, 30.1, 40.6, 53.7, 62.4, 69.5, 74.7, 81.8, 87.7, 93.7], "energy_meV_per_formula_unit": [0.0, 0.2, 2.6, 9.4, 22.9, 36.3, 41.5, 40.8, 49.2, 62.0, 70.7, 72.3, 67.5, 61.6, 58.5], "largest_force_left_eV_per_A": 0.06}}, "top": {"r²SCAN+rVV10": {"a_b_c_A": [5.279, 5.1, 5.107], "volume_per_cation_site_A3": 34.37, "by_element": {"C": {"coordination": 3.0, "bond_A": 1.284, "bader_charge_e": 2.37}, "Zr": {"coordination": 6.1, "bond_A": 2.127, "bader_charge_e": 2.69}, "O": {"coordination": 3.0, "bond_A": 2.087, "bader_charge_e": -1.34}}, "mean_anion_shifts_from_fluorite_A": {"tetragonal_along_a": 0.336, "polar_along_c": -0.124, "antipolar_along_c": 0.148}}, "gap_eV": {"r²SCAN+rVV10": 4.38, "HSE06": 5.49}}}, "across the cation planes": {"motion": "The threefold oxygens go on through a plane of cations, by the Pbcm structure. That moves charge the opposite way to the other two routes.", "barrier_meV_per_formula_unit": {"r²SCAN+rVV10": 188.8, "r²SCAN": 198.0, "PBEsol": 195.3, "HSE06": 222.9}, "polarisation_uC_per_cm2": {"r²SCAN+rVV10": 68.9, "r²SCAN": 70.0, "PBEsol": 68.8, "LDA": 69.0}, "steepest_slope_as_a_field_there_and_back_MV_per_cm": {"r²SCAN+rVV10": [20.8, 30.8], "r²SCAN": [22.9, 31.2], "PBEsol": [24.1, 32.1]}, "reversed_state's_energy_meV_per_formula_unit": {"r²SCAN+rVV10": 0.0, "r²SCAN": 0.0, "PBEsol": 0.0, "LDA": 0.0}, "no_field": "In LDA the band takes another way, or is too irregular for one.", "r²SCAN+rVV10": {"anions'_mean_travel_against_the_cations_A": 0.724, "effective_charge_of_an_anion_over_that_travel_e": -2.02, "images": {"charge_switched_uC_per_cm2": [0.0, 9.2, 21.9, 37.6, 56.7, 68.9, 87.9, 101.2, 117.2, 128.8, 137.9], "energy_meV_per_formula_unit": [0.0, 9.8, 44.5, 95.8, 171.8, 188.8, 170.1, 114.8, 41.7, 9.8, 0.0], "largest_force_left_eV_per_A": 0.07}}, "top": {"r²SCAN+rVV10": {"a_b_c_A": [5.308, 4.984, 5.044], "volume_per_cation_site_A3": 33.37, "by_element": {"C": {"coordination": 2.0, "bond_A": 1.16, "bader_charge_e": 2.42}, "Zr": {"coordination": 6.0, "bond_A": 2.121, "bader_charge_e": 2.67}, "O": {"coordination": 2.9, "bond_A": 2.079, "bader_charge_e": -1.33}}, "mean_anion_shifts_from_fluorite_A": {"tetragonal_along_a": 0.361, "polar_along_c": 0.63, "antipolar_along_c": 0.63}}, "gap_eV": {"r²SCAN+rVV10": 3.79, "HSE06": 4.96}}}}, "easiest_uniform_route": {"r²SCAN+rVV10": "with the layers changing roles", "r²SCAN": "with the layers changing roles", "PBEsol": "with the layers changing roles", "HSE06": "with the layers changing roles"}, "lowest_free_path_found": {"search": "PET-MAD relaxed 14 paths, towards 3 reversed states. The one that was kept, by its r²SCAN+rVV10 top, began as the route with the layers changing roles, taken as a moving front. It has 1 high summit in PET-MAD, of which r²SCAN+rVV10 refined 1.", "barrier_meV_per_formula_unit": {"r²SCAN+rVV10": 64.9, "r²SCAN": 58.8, "PBEsol": 61.5, "LDA": 68.8, "HSE06": 56.9}, "r²SCAN+rVV10": {"barrier_eV_per_cell": 2.08, "barrier_over_the_lowest_uniform_one": 0.9, "rows_of_oxygen_at_the_top": {"under a fifth of the way": 0, "on their way": 5, "over four fifths of the way": 11}}, "top": {"r²SCAN+rVV10": {"a_b_c_A": [5.28, 5.096, 5.113], "volume_per_cation_site_A3": 34.39, "by_element": {"C": {"coordination": 2.9, "bond_A": 1.282, "bader_charge_e": 2.37}, "Zr": {"coordination": 6.3, "bond_A": 2.13, "bader_charge_e": 2.69}, "O": {"coordination": 3.1, "bond_A": 2.089, "bader_charge_e": -1.34}}, "mean_anion_shifts_from_fluorite_A": {"tetragonal_along_a": 0.346, "polar_along_c": -0.162, "antipolar_along_c": 0.177}}, "gap_eV": {"r²SCAN+rVV10": 4.41, "HSE06": 5.52}}}, "changes": {"from": "ZrO2, stress-free", "the barrier to uniform reversal by the tetragonal structure, in meV per formula unit": {"r²SCAN+rVV10": 38.0, "r²SCAN": 37.8, "PBEsol": 38.8, "LDA": 45.3, "HSE06": 43.0, "methods_agree_on_the_sign": "yes"}, "the barrier to uniform reversal with the layers changing roles, in meV per formula unit": "Not compared, as the two cases' bands pass by different structures halfway.", "the barrier to uniform reversal across the cation planes, in meV per formula unit": {"r²SCAN+rVV10": 59.7, "r²SCAN": 55.6, "PBEsol": 60.5, "HSE06": 59.1, "methods_agree_on_the_sign": "yes among these, but there is no value in LDA"}, "the barrier on the lowest free path found, in meV per formula unit": {"r²SCAN+rVV10": 22.7, "r²SCAN": 18.0, "PBEsol": 19.9, "LDA": 30.5, "HSE06": 16.0, "methods_agree_on_the_sign": "yes", "note": "The two paths lead to different reversed states, by different routes, which the methods can rank differently. The two paths differ in kind, as only one has its rows in step at its top."}, "the polarisation that reverses by the tetragonal structure, in μC/cm²": {"r²SCAN+rVV10": -2.6, "r²SCAN": -2.3, "PBEsol": -2.7, "LDA": -3.0, "methods_agree_on_the_sign": "yes"}, "the polarisation that reverses across the cation planes, in μC/cm²": {"r²SCAN+rVV10": 2.4, "r²SCAN": 2.2, "PBEsol": 2.6, "LDA": 2.9, "methods_agree_on_the_sign": "yes"}}, "r²SCAN+rVV10_structure_at_the_top_with_the_layers_changing_roles": {"cell_A": [[10.558, 0.0, 0.0], [0.0, 10.201, 0.0], [0.0, 0.0, 10.213]], "fractional_positions": {"C": "0.0533 0.8788 0.9908", "Zr": "0.0071 0.0047 0.5283; 0.9849 0.2394 0.2565; 0.9871 0.2592 0.7840; 0.0063 0.5018 0.0316; 0.0080 0.4886 0.5214; 0.9761 0.7592 0.2848; 0.9977 0.7387 0.7550; 0.2362 0.0138 0.2753; 0.2414 0.0178 0.7692; 0.2531 0.2589 0.0323; 0.2620 0.2670 0.5289; 0.2367 0.5013 0.2805; 0.2366 0.4983 0.7808; 0.2763 0.7450 0.0299; 0.2558 0.7655 0.5260; 0.5042 0.0014 0.0254; 0.5048 0.0026 0.5291; 0.4870 0.2573 0.2764; 0.4903 0.2655 0.7818; 0.5112 0.4965 0.0304; 0.5099 0.5010 0.5290; 0.4869 0.7633 0.2852; 0.4941 0.7541 0.7713; 0.7351 0.0047 0.2718; 0.7368 0.0120 0.7710; 0.7584 0.2521 0.0312; 0.7619 0.2627 0.5265; 0.7419 0.4978 0.2796; 0.7409 0.5020 0.7826; 0.7550 0.7531 0.0328; 0.7544 0.7646 0.5325", "O": "0.1551 0.1325 0.1409; 0.0758 0.1064 0.3727; 0.1765 0.1050 0.6028; 0.0924 0.1156 0.8477; 0.1015 0.3770 0.1541; 0.1482 0.3737 0.4058; 0.1092 0.3676 0.6522; 0.1411 0.3716 0.9034; 0.1693 0.6149 0.1258; 0.0764 0.6086 0.3735; 0.1566 0.6216 0.6342; 0.0893 0.6169 0.8810; 0.0797 0.8661 0.1121; 0.1399 0.8646 0.3815; 0.1070 0.8720 0.6484; 0.1541 0.8777 0.9132; 0.4062 0.1440 0.1253; 0.3293 0.1535 0.3729; 0.4167 0.1519 0.6275; 0.3367 0.1496 0.8776; 0.3530 0.3896 0.1531; 0.3964 0.3906 0.4033; 0.3581 0.3964 0.6538; 0.3921 0.3918 0.9034; 0.4214 0.6466 0.1282; 0.3281 0.6506 0.3757; 0.4130 0.6516 0.6200; 0.3402 0.6426 0.8725; 0.3426 0.8889 0.1519; 0.3890 0.8942 0.4030; 0.3557 0.8913 0.6496; 0.4042 0.8819 0.8995; 0.6505 0.1134 0.1258; 0.5751 0.1105 0.3728; 0.6650 0.1138 0.6176; 0.5813 0.1147 0.8726; 0.6041 0.3675 0.1533; 0.6447 0.3711 0.4033; 0.6077 0.3732 0.6534; 0.6413 0.3734 0.9030; 0.6680 0.6048 0.1249; 0.5800 0.6118 0.3745; 0.6604 0.6193 0.6330; 0.5887 0.6187 0.8824; 0.5918 0.8674 0.1477; 0.6399 0.8700 0.4014; 0.6054 0.8752 0.6519; 0.6667 0.8806 0.9043; 0.8911 0.1381 0.1279; 0.8283 0.1438 0.3767; 0.9176 0.1494 0.6225; 0.8287 0.1555 0.8658; 0.8529 0.3864 0.1510; 0.8954 0.3829 0.3989; 0.8564 0.3919 0.6524; 0.8915 0.3950 0.9045; 0.9144 0.6403 0.1332; 0.8279 0.6476 0.3806; 0.9093 0.6392 0.6194; 0.8388 0.6530 0.8740; 0.8342 0.8667 0.1729; 0.8903 0.8868 0.4154; 0.8571 0.8832 0.6693; 0.9468 0.8719 0.9357"}}, "notes_on_the_results": {"doubts": ["In LDA the band across the cation planes settled on another way than in r²SCAN+rVV10, so its top (144.4 meV per formula unit) isn't counted as this route's barrier."]}, "run_times": ["tighter r²SCAN+rVV10 relaxations of the phases in our DFT code, 4 runs (96 atoms): 47 to 254 s each on 8 vCPUs (AMD EPYC, Intel Xeon).", "one route's r²SCAN+rVV10 relaxations and elastic bands in our DFT code, with starts and steps from PET-MAD, 4 runs (96 atoms): 1,404 to 3,334 s each on 8 vCPUs (AMD EPYC).", "a search for paths with PET-MAD, and its r²SCAN+rVV10 saddles in our DFT code, 2 runs (96 atoms): 2,002 to 2,988 s each on 16 vCPUs (AMD EPYC).", "r²SCAN+rVV10 single points in our DFT code, with a search for lower electronic states and Bader charges (96 atoms): 1,059 s on 16 vCPUs (AMD EPYC).", "the phases, bands and saddle relaxed again in r²SCAN, in our DFT code, with steps from PET-MAD (96 atoms): 1,625 s on 8 vCPUs (AMD EPYC).", "tighter r²SCAN relaxations of the phases in our DFT code (96 atoms): 464 s on 8 vCPUs (Intel Xeon).", "r²SCAN single points in our DFT code, with a search for lower electronic states (96 atoms): 357 s on 16 vCPUs (AMD EPYC).", "the phases, bands and saddle relaxed again in PBEsol, in our DFT code, with steps from PET-MAD (96 atoms): 1,371 s on 8 vCPUs (AMD EPYC).", "tighter PBEsol relaxations of the phases in our DFT code (96 atoms): 106 s on 8 vCPUs (AMD EPYC).", "PBEsol single points in our DFT code, with a search for lower electronic states (96 atoms): 111 s on 16 vCPUs (AMD EPYC).", "the phases, bands and saddle relaxed again in LDA, in our DFT code, with steps from PET-MAD (96 atoms): 4,603 s on 8 vCPUs (AMD EPYC).", "tighter LDA relaxations of the phases in our DFT code (96 atoms): 120 s on 8 vCPUs (AMD EPYC).", "LDA single points in our DFT code, with a search for lower electronic states (96 atoms): 86 s on 16 vCPUs (Intel Xeon).", "HSE06 single points in our DFT code, with a search for lower electronic states (96 atoms): 53 s on one H200.", "r²SCAN+rVV10 single points in our DFT code, with a search for lower electronic states and Berry phases (96 atoms): 1,142 s on 16 vCPUs (AMD EPYC).", "r²SCAN single points in our DFT code, with a search for lower electronic states and Berry phases (96 atoms): 1,382 s on 16 vCPUs (AMD EPYC).", "PBEsol single points in our DFT code, with a search for lower electronic states and Berry phases (96 atoms): 416 s on 16 vCPUs (AMD EPYC).", "LDA single points in our DFT code, with a search for lower electronic states and Berry phases (96 atoms): 346 s on 16 vCPUs (AMD EPYC).", "HSE06 single points in our DFT code, with a search for lower electronic states (96 atoms): 12 s on one H100."]}